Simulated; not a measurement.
{"formula": "SrMnCuGe2", "space_group": "I-4m2", "property": "relaxed structure and formation energy", "method": {"name": "r²SCAN", "program": "dft", "known_error": "On magnetic metals in our tests, it missed measured formation enthalpies by 0.08 eV per atom and volumes by 2% on average. Its competing phases and elements may have used any of our builds. Put on one zero, their energies agreed within 0.13 meV per atom in nine of ten, but about one magnetic run in fifty ended in another state."}, "notes": ["A learned potential took the relaxation's first steps, and DFT finished it. No distortion of lower symmetry was looked for, except any that an order of spins or orbitals brings, so the crystal may be unstable against one.", "The hull is built from a list of measured and predicted phases of these elements, in the same method. Most of those were relaxed by a learned potential and then loosely by DFT, which in a few left the potential's cell as it was.", "In our tests the cohesive energies of 22 transition metals missed by 0.4 eV per atom on average, and a compound carries its elements' errors in proportion.", "The states at the Fermi level are averaged over about 0.1 eV.", "Our list of phases has no other structure of this formula, so none was compared.", "r²SCAN can give a metal moments that are too large, or that the real one lacks, and can choose the wrong order."], "caution": "Some of these results are doubtful; see the notes after them.", "values": {"formation_energy_eV_per_atom": -0.45, "energy_above_hull_meV_per_atom": 12, "cohesive_energy_eV_per_atom": 3.79, "band_gap_eV": 0.0, "states_at_fermi_level_per_eV_per_atom": 0.21, "unenhanced_sommerfeld_coefficient_mJ_per_K2_per_mol_of_atoms": 0.49, "density_g_per_cm3": 6.0, "volume_Å3_per_atom": 19.45, "magnetic_order": "antiferromagnetic", "kind_of_order_is_decided_in_this_method": false, "net_moment_μB_per_formula_unit": 0.0, "dimensions_of_bonding": 3, "is_polar": false, "nearest_neighbours_Å": {"Cu–Ge": 2.52, "Mn–Ge": 2.52, "Sr–Ge": 3.3}, "neighbours": {"Sr": "8 Ge at 3.30 Å, 4 Mn at 3.42 Å and 4 Cu at 3.42 Å", "Mn": "4 Ge at 2.52 Å, 4 Cu at 3.02 Å and 4 Sr at 3.42 Å", "Cu": "4 Ge at 2.52 Å, 4 Mn at 3.02 Å and 4 Sr at 3.42 Å", "Ge": "2 Mn at 2.52 Å, 2 Cu at 2.52 Å, 1 Ge at 2.65 Å and 4 Sr at 3.30 Å"}, "lowest_mixture_of_other_formulas": [{"formula": "SrCu2Ge2", "space_group": "I4/mmm", "share_of_atoms": 0.5, "formation_energy_eV_per_atom": -0.403, "structure_is_from": "the Materials Project"}, {"formula": "SrMn2Ge2", "space_group": "I4/mmm", "share_of_atoms": 0.5, "formation_energy_eV_per_atom": -0.521, "structure_is_from": "the Materials Project"}], "energy_above_that_mixture_meV_per_atom": 12}, "structure": {"cell": {"a": 4.269, "c": 10.676}, "sites": [["Sr", "2a", 0, 0, 0], ["Mn", "2c", 0, 0.5, 0.25], ["Cu", "2d", 0, 0.5, 0.75], ["Ge", "4e", 0, 0, 0.376]], "relaxed_in": "r²SCAN", "before_relaxation": {"source": "a calculated one from the Alexandria database", "space_group": "I-4m2", "cell": {"a": 4.284, "c": 10.616}, "sites": [["Sr", "2a", 0, 0, 0], ["Mn", "2c", 0, 0.5, 0.25], ["Cu", "2d", 0, 0.5, 0.75], ["Ge", "4e", 0, 0, 0.3731]]}}, "notes_on_the_results": {"notes": ["The formation energy is relative to fcc Sr (ferromagnetic in r²SCAN, unlike the real metal; the moments lower that metal by about 8 meV per Sr atom), antiferromagnetic δ-Mn (lower in r²SCAN than its usual form), fcc Cu and diamond Ge.", "The magnetic order is undecided, since the lowest states are too close to rank with confidence."]}, "run_times": {"relaxation_and_ground_state": ["The learned potential PET-OMat, first guess at the structure, which DFT may not use (5 atoms): 9 s on 4 vCPUs (AMD EPYC).", "r²SCAN single point, 8 runs (spin-polarised): from 9 s (5 atoms, 128 k-points) to 60 s (10 atoms, 432 k-points) on 4 vCPUs, summing to 4.1 min.", "r²SCAN single point, 2 runs (spin-polarised, light settings): 14 s (10 atoms, 256 k-points) and 27 s (20 atoms, 128 k-points) on 16 vCPUs (AMD EPYC).", "r²SCAN relaxation (5 atoms, 400 k-points, spin-polarised, 5 steps): 39 s on 4 vCPUs (Intel Xeon).", "r²SCAN relaxation, 2 runs (10 atoms, spin-polarised): 18 s (196 k-points, 5 steps) and 21 s (432 k-points, 3 steps) on 16 vCPUs (AMD EPYC).", "r²SCAN single point with band energies (10 atoms, 432 k-points, bands at 130 k-points, spin-polarised): 81 s on 16 vCPUs (Intel Xeon).", "Together these used 63 vCPU-minutes."]}}